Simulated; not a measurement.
{"material": "amorphous Sc₀.₆Tb₀.₄O₁.₅ on Si", "family": "amorphous insulators on silicon, germanium and other cubic channels", "design": {"channel": "Si", "host": "Sc", "guest": "Tb", "share": 0.4, "nitrogen": 0}, "what": "band alignment of amorphous Sc₀.₆Tb₀.₄O₁.₅ and Si(001), as the mean of 10 stacks", "method": "A stack is periodic, with two abrupt interfaces on Si(001), and has no native oxide, interlayer, hydrogen or fixed charge. The insulator has just enough extra anions to take the electrons of the faces' cut bonds. The insulator was melted and quenched between the faces by the learned potential PET-MAD, with every mass set to 25 u, under restraints that keep the channel whole, its back bonds free of anions, the anions apart and the film unpolarised. Then r²SCAN relaxed it for up to about eight steps at one k-point, with the channel's inner planes held, and lined up the two sides by the potentials at their atoms. The insulator's edges are medians over 6 cells of the glass alone, which PET-MAD quenched and r²SCAN relaxed. They are from PBE0 with 1/ε∞ of exact exchange, in one snapshot of PET-MAD's zero-point and 300 K vibrations. The channel's edges are HSE06's at r²SCAN's lattice, with the valence edge raised as spin–orbit coupling raises r²SCAN's. The code is our DFT code, but for the channel's lattice and spin–orbit shift and the glass's ε∞, which are VASP's. The optical permittivity is from r²SCAN in VASP.", "check_against_measurements": {"summary": "This method failed its check, against internal photoemission from one group on 12 channels and photoemission from seven groups on silicon. Between channels, a change in the insulator's conduction edge over the channel's valence edge was 0.68 eV off (root mean square), where 0.5 was allowed and predicting no change gives 0.70. A change of insulator was 0.69 eV off for electrons, against 0.64, and 0.87 for holes, against 0.92. Without silica, both were about twice as far off as predicting no change. Against internal photoemission, the conduction edges of insulators other than silica lay 0.5 eV too low on silicon, on average, and 0.5 eV too high on germanium. Barriers for holes were 0.7 eV too high on average, and Al₂O₃'s and HfO₂'s on silicon 0.9 to 2.3 eV too high. Nine of the alloy channels weren't compared, SiGe among them. The channel's gap, which the barrier for electrons subtracts, is unchecked, as are the density, the permittivity and the bonds.", "properties": {}}, "known_limit": "Where our DFT code holds a lanthanide's 4f shell in the core, it uses pslibrary's PAW files with an added f projector. That projector was set by agreement with VASP, so a repeat in VASP isn't wholly independent.", "caveats": ["The potential feels no long-range field, and it sets where the ions near the interface end up, and so the interface's dipole. Melting eight pairs again in r²SCAN moved their mean barriers by up to 0.7 eV, and the standard errors leave that out.", "A stack has a gap if r²SCAN gives it over 0.3 eV at its one k-point. The others are averaged in, and the mean is unsound if they are the majority.", "The learned potential treated Tb as Y. DFT has Tb with its 4f shell in the core, so the edges leave out any 4f levels.", "By our own rule, a cell is partly crystallised if its cations' strongest Bragg peak is over half a perfect crystal's. Glassy ones have 0.15 to 0.4 of it, and some lie between.", "The hybrid's gaps of these glasses can miss those of real films by about 2 eV either way. Silica's is 9.9 eV against a measured 8.9 (Afanas'ev and Stesmans, 2000)."], "against_photoemission": "This very pair wasn't compared. In the check's Sc₂O₃ on Si, the insulator's conduction edge over the channel's valence edge is 0.33 eV below one group's measured value, and the barrier for holes is 0.51 eV above what follows from that group's gap of the insulator. This design may miss by another amount.", "percent_of_stacks_with_a_gap": 90.0, "channel_gap_ev": 1.117, "values": {"electron_barrier_ev": 1.682, "hole_barrier_ev": 2.811, "insulator_gap_ev": 5.609, "density_g_cm3": 5.551, "optical_permittivity": 4.029}, "standard_errors_of_sampling": {"electron_barrier_ev": 0.196, "hole_barrier_ev": 0.165, "insulator_gap_ev": 0.103, "density_g_cm3": 0.052, "optical_permittivity": 0.04}, "standard_deviation_between_stacks_ev": 0.517, "with_the_glass_edges_from": {"r2scan": {"electron_barrier_ev": 1.07, "hole_barrier_ev": 1.907}, "hse06": {"electron_barrier_ev": 1.456, "hole_barrier_ev": 2.576}, "dielectric_dependent_pbe0_at_rest": {"electron_barrier_ev": 1.787, "hole_barrier_ev": 2.933}}, "partly_crystallised_but_counted_with_the_rest": {"stacks": "0 of 10", "cells_of_the_glass": "0 of 6"}, "definitions": "The barrier for holes is the channel's valence edge less the insulator's, and that for electrons is the insulator's conduction edge less the channel's. By our own rule, the glass's valence edge passes over one filled level for every 20 anions, which in oxides usually puts it 0.2 to 0.7 eV under the highest, and with nitrogen can put it further. Its conduction edge passes over up to as many empty levels that are spread over fewer than ten atoms.", "run_times": ["r²SCAN and HSE06 on the channel's crystal in our DFT code (8 atoms): 26 s on 16 vCPUs (Intel Xeon).", "melt, quench and vibrations of the glass with PET-MAD, 6 runs (100 atoms): 1,749 to 2,711 s each on 4 vCPUs (AMD EPYC).", "r²SCAN relaxation of the glass in our DFT code, 6 runs (100 atoms): 180 to 730 s each on 16 vCPUs (AMD EPYC, Intel Xeon).", "levels of the glass in our DFT code, once with HSE06 and twice with dielectric-dependent PBE0, 6 runs (100 atoms): 211 to 545 s each on 16 vCPUs (AMD EPYC, Intel Xeon).", "melt and quench of the insulator on the channel with PET-MAD, 10 runs (219 atoms): 532 to 1,207 s each on 16 vCPUs (AMD EPYC, Intel Xeon).", "r²SCAN relaxation of the stack in our DFT code, 10 runs (219 atoms): 108 to 505 s each on 16 vCPUs (AMD EPYC, Intel Xeon)."]}